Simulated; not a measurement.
{"formula": "Ba2CuPO", "space_group": "P2_1/m", "property": "refractive index and optical absorption", "method": {"name": "r²SCAN by independent particles, moved to HSE06's gap, without excitons, local fields, phonons or spin–orbit coupling", "program": "dft", "known_error": "In our tests on 54 crystals with direct gaps over 1.2 eV, it missed the refractive index measured below the gap by 3% on average, while Abbe numbers were about a quarter too high, and absorption near the edge was often only half the measured."}, "notes": ["The onsets share the error of HSE06's gap. In our tests on 80 compounds of Cu or Ag, HSE06 missed the measured gap by 0.35 eV on average, and was usually too narrow.", "The remaining notes are on the crystal's structure and ground state.", "r²SCAN binds monovalent Cu in oxides too weakly against divalent Cu and the metal, by about 0.1 eV for each Cu atom in our test against measurement. So it makes Cu₂O unstable against CuO and Cu, though the real one is stable.", "r²SCAN puts Cu's and Ag's filled d levels too high, so such a compound's gap is typically 0.6 to 1.1 eV too narrow, and can close."], "caution": "Some of these results are doubtful; see the notes after them.", "structure": {"cell": {"a": 6.925, "b": 4.108, "c": 8.755, "beta": 108}, "sites": [["Ba", "2e", 0.2034, 0.25, 0.3872], ["Ba", "2e", 0.2236, 0.25, 0.9672], ["Cu", "2e", 0.5178, 0.25, 0.7474], ["P", "2e", 0.6479, 0.25, 0.2955], ["O", "2e", 0.8316, 0.25, 0.8336]], "relaxed_in": "r²SCAN", "starting_structure": "a calculated one from the Alexandria database"}, "values": {"refractive_index_at_long_wavelengths": 2.68, "electronic_permittivity": 7.2, "refractive_index_at_589_nm": 3.3, "refractive_index_at_589_nm_by_polarisation": {"nearly perpendicular to the bc plane": 3.06, "at 6° from c": 3.19, "along b": 3.62}, "birefringence_at_long_wavelengths": 0.379, "birefringence_at_589_nm": 0.563, "abbe_number": null, "onset_of_direct_absorption_at_1_per_μm_eV": 1.41, "onset_above_band_gap_eV": 0.08, "onset_of_direct_absorption_at_10_per_μm_eV": 2.17, "direct_absorption_at_589_nm_per_μm": 5.4, "efficiency_of_an_ideal_solar_cell_0.5_μm_thick_by_direct_absorption_percent": 30.7}, "ground_state": {"method": "r²SCAN", "program": "dft", "energy_above_hull_meV_per_atom": 60, "magnetic_order": "none"}, "notes_on_the_results": {"notes": ["Every transition is moved up by 0.55 eV, which makes the least direct gap 1.33 eV, as in HSE06. That is also its band gap.", "The transition across r²SCAN's least direct gap, at Γ, is forbidden or nearly so: its Kane energy 2|p|²/m is under 0.01 eV. The first transition at that point whose mean Kane energy is 1 eV or more lies 0.20 eV higher.", "Some polarisation reaches 1 per μm at 1.35 eV, and at 2.01 eV all of them do, a spread of 0.66 eV. The first polarisation lies along b and the last at 30° from a, 90° apart.", "Up to 8 eV, the mean ε₂, smoothed by 0.1 eV, has peaks of 2.1 at 1.7 eV, 6.5 at 3.5 eV and 6.3 at 6.3 eV.", "Light of 589 nm lies above the direct gap, so the index there is the real part of a complex one, which we haven't tested and which can change fast with the wavelength. The mean index rises by 0.1412 from 656 to 486 nm, for an Abbe number of 16.3, which doesn't count, since the crystal absorbs at or near those wavelengths.", "Sunlight (AM1.5G) offers 35.3 mA/cm² above the band gap of 1.33 eV, of which a film 500 nm thick on a mirror, with no reflection at its front, absorbs 32.4. With only the radiative loss of a perfect absorber with that gap, a film's efficiency would be 30.7%."]}, "run_times": {"this_property": ["HSE06 single point with band energies (10 atoms, 72 k-points, bands at 5 k-points): 25 s on 16 vCPUs (AMD EPYC).", "r²SCAN single point with independent-particle optics (10 atoms, 140 k-points, 70-point k-mesh for the optics, 115 bands, k·p interpolation between the k-points): 57 s on 4 vCPUs (AMD EPYC).", "r²SCAN single point with independent-particle optics (10 atoms, 140 k-points, 1 k-point for the optics, 36 empty bands): 29 s on 4 vCPUs (AMD EPYC).", "Together these used 12 vCPU-minutes."]}}